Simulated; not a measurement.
{"series": "Ions by the loss of Cl from ZrCp₄₋ₙClₙ, in the gas", "what_changes": "the number of Cp ligands that Cl replaces, n", "about": "These values are gathered from the members' own records, and the series may have further members that aren't given here. A pair of members is compared in the methods that have both. The methods disagree on it if two put it in opposite orders, each by more than any stated margin, and it's otherwise too close to tell if one is within that margin. Signs are counted likewise. A percentage is null where the mean size is within the margin. Agreement between methods doesn't show that they're right.", "quantities": [{"quantity": "the threshold at 0 K of dissociative attachment, with the electron on what is lost, in eV", "methods_and_checks": ["A threshold is the least energy that an electron has to bring for the parts at rest, with no barrier or resonance calculated, and a negative one means that the step gives out energy. Single points in PySCF, in a triple-zeta basis with diffuse functions (quadruple zeta for CCSD(T)), on ωB97X-D3(BJ) structures, with a shared spin–orbit shift and, unless the value is vertical, zero-point energy. A member may never have been made. Each ion has the lowest form that any start reached. Other isomers weren't searched for, and may lie lower. Thresholds of attachment aren't checked against measurements."], "members": [{"member": "e⁻ + ZrCp2Cl2 → ZrCp2Cl + Cl⁻", "ωB97M-V": 0.78, "PBE0-D3(BJ)": 0.8, "r²SCAN-D4": 0.8, "B2GP-PLYP-D3(BJ)": 0.95}, {"member": "e⁻ + ZrCpCl3 → ZrCpCl2 + Cl⁻", "ωB97M-V": 1.11, "PBE0-D3(BJ)": 1.16, "r²SCAN-D4": 1.18, "B2GP-PLYP-D3(BJ)": 1.28}, {"member": "e⁻ + ZrCl4 → ZrCl3 + Cl⁻", "ωB97M-V": 1.27, "PBE0-D3(BJ)": 1.34, "r²SCAN-D4": 1.37, "B2GP-PLYP-D3(BJ)": 1.43, "CCSD(T)": 1.36}], "agreement": {"margin": 0.05, "all methods": {"on_each_member's_sign": {"agree": 3, "disagree": 0}, "on_each_pair's_order": {"agree": 3, "disagree": 0}}, "PBE0-D3(BJ) against ωB97M-V": {"on_each_member's_sign": {"agree": 3, "disagree": 0}, "on_each_pair's_order": {"agree": 3, "disagree": 0}, "mean_difference": 0.0467, "mean_absolute_difference_as_percent_of_the_mean_size": 4.4, "mean_absolute_difference_in_changes_between_members_as_percent_of_their_mean_size": 10.2}, "r²SCAN-D4 against ωB97M-V": {"on_each_member's_sign": {"agree": 3, "disagree": 0}, "on_each_pair's_order": {"agree": 3, "disagree": 0}, "mean_difference": 0.0633, "mean_absolute_difference_as_percent_of_the_mean_size": 6.0, "mean_absolute_difference_in_changes_between_members_as_percent_of_their_mean_size": 16.3}, "B2GP-PLYP-D3(BJ) against ωB97M-V": {"on_each_member's_sign": {"agree": 3, "disagree": 0}, "on_each_pair's_order": {"agree": 3, "disagree": 0}, "mean_difference": 0.167, "mean_absolute_difference_as_percent_of_the_mean_size": 15.8, "mean_absolute_difference_in_changes_between_members_as_percent_of_their_mean_size": 2.0}}}, {"quantity": "the threshold at 0 K of dissociative ionisation, in eV", "methods_and_checks": ["A threshold is the least energy that an electron has to bring for the parts at rest, with no barrier or resonance calculated, and a negative one means that the step gives out energy. Single points in PySCF, in a triple-zeta basis with diffuse functions (quadruple zeta for CCSD(T)), on ωB97X-D3(BJ) structures, with a shared spin–orbit shift and, unless the value is vertical, zero-point energy. A member may never have been made. Each ion has the lowest form that any start reached. Other isomers weren't searched for, and may lie lower. The check that follows covers only the members that are marked as within it. On 16 measured thresholds of dissociative ionisation (of halomethanes, three hydrides and three carbonyls), ωB97M-V is off by a mean of 0.25 eV (2.1%), which passes the limit of 3% that was set beforehand, as do its trends."], "members": [{"member": "e⁻ + ZrCp2Cl2 → ZrCp2Cl⁺ + Cl + 2 e⁻", "ωB97M-V": 10.47, "PBE0-D3(BJ)": 10.4, "r²SCAN-D4": 10.52, "B2GP-PLYP-D3(BJ)": 10.5}, {"member": "e⁻ + ZrCpCl3 → ZrCpCl2⁺ + Cl + 2 e⁻", "ωB97M-V": 11.61, "PBE0-D3(BJ)": 11.55, "r²SCAN-D4": 11.64, "B2GP-PLYP-D3(BJ)": 11.65}, {"member": "e⁻ + ZrCl4 → ZrCl3⁺ + Cl + 2 e⁻", "ωB97M-V": 12.74, "PBE0-D3(BJ)": 12.68, "r²SCAN-D4": 12.72, "B2GP-PLYP-D3(BJ)": 12.76, "CCSD(T)": 12.77}], "agreement": {"margin": 0.05, "all methods": {"on_each_member's_sign": {"agree": 3, "disagree": 0}, "on_each_pair's_order": {"agree": 3, "disagree": 0}}, "PBE0-D3(BJ) against ωB97M-V": {"on_each_member's_sign": {"agree": 3, "disagree": 0}, "on_each_pair's_order": {"agree": 3, "disagree": 0}, "mean_difference": -0.0633, "mean_absolute_difference_as_percent_of_the_mean_size": 0.5, "mean_absolute_difference_in_changes_between_members_as_percent_of_their_mean_size": 0.4}, "r²SCAN-D4 against ωB97M-V": {"on_each_member's_sign": {"agree": 3, "disagree": 0}, "on_each_pair's_order": {"agree": 3, "disagree": 0}, "mean_difference": 0.02, "mean_absolute_difference_as_percent_of_the_mean_size": 0.3, "mean_absolute_difference_in_changes_between_members_as_percent_of_their_mean_size": 3.1}, "B2GP-PLYP-D3(BJ) against ωB97M-V": {"on_each_member's_sign": {"agree": 3, "disagree": 0}, "on_each_pair's_order": {"agree": 3, "disagree": 0}, "mean_difference": 0.03, "mean_absolute_difference_as_percent_of_the_mean_size": 0.3, "mean_absolute_difference_in_changes_between_members_as_percent_of_their_mean_size": 0.9}}}, {"quantity": "the threshold at 0 K of dissociative attachment, with the electron on what remains, in eV", "methods_and_checks": ["A threshold is the least energy that an electron has to bring for the parts at rest, with no barrier or resonance calculated, and a negative one means that the step gives out energy. Single points in PySCF, in a triple-zeta basis with diffuse functions (quadruple zeta for CCSD(T)), on ωB97X-D3(BJ) structures, with a shared spin–orbit shift and, unless the value is vertical, zero-point energy. A member may never have been made. Each ion has the lowest form that any start reached. Other isomers weren't searched for, and may lie lower. Thresholds of attachment aren't checked against measurements."], "members": [{"member": "e⁻ + ZrCp2Cl2 → ZrCp2Cl⁻ + Cl", "note": "The methods disagree on the spin of ZrCp2Cl⁻: the triplet is lower in PBE0-D3(BJ) and r²SCAN-D4, by up to 0.03 eV. The relaxed ZrCp2Cl⁻ is taken as the singlet in every method.", "ωB97M-V": 3.88, "PBE0-D3(BJ)": 3.87, "r²SCAN-D4": 3.89, "B2GP-PLYP-D3(BJ)": 3.91}, {"member": "e⁻ + ZrCpCl3 → ZrCpCl2⁻ + Cl", "note": "The singlet of ZrCpCl2⁻ lies too close to its triplet to be sure of its spin.", "ωB97M-V": 3.78, "PBE0-D3(BJ)": 3.71, "r²SCAN-D4": 3.77, "B2GP-PLYP-D3(BJ)": 3.94}, {"member": "e⁻ + ZrCl4 → ZrCl3⁻ + Cl", "note": "The methods disagree on the spin of ZrCl3⁻: the triplet is lower in PBE0-D3(BJ), by up to 0.02 eV. The relaxed ZrCl3⁻ is taken as the singlet in every method. In the reference determinant of B2GP-PLYP-D3(BJ), ZrCl3⁻ is a mixture of spins (⟨S²⟩ is 0.62, against 0.00 for a pure singlet), which makes B2GP-PLYP-D3(BJ) less sure.", "ωB97M-V": 3.44, "PBE0-D3(BJ)": 3.57, "r²SCAN-D4": 3.66, "B2GP-PLYP-D3(BJ)": 3.63, "CCSD(T)": 3.43}], "agreement": {"margin": 0.05, "all methods": {"on_each_member's_sign": {"agree": 3, "disagree": 0}, "on_each_pair's_order": {"agree": 2, "disagree": 0, "too_close_to_tell": 1}}, "PBE0-D3(BJ) against ωB97M-V": {"on_each_member's_sign": {"agree": 3, "disagree": 0}, "on_each_pair's_order": {"agree": 3, "disagree": 0}, "mean_difference": 0.0167, "mean_absolute_difference_as_percent_of_the_mean_size": 1.9, "mean_absolute_difference_in_changes_between_members_as_percent_of_their_mean_size": 45.5}, "r²SCAN-D4 against ωB97M-V": {"on_each_member's_sign": {"agree": 3, "disagree": 0}, "on_each_pair's_order": {"agree": 3, "disagree": 0}, "mean_difference": 0.0733, "mean_absolute_difference_as_percent_of_the_mean_size": 2.2, "mean_absolute_difference_in_changes_between_members_as_percent_of_their_mean_size": 52.3}, "B2GP-PLYP-D3(BJ) against ωB97M-V": {"on_each_member's_sign": {"agree": 3, "disagree": 0}, "on_each_pair's_order": {"agree": 2, "disagree": 0, "too_close_to_tell": 1}, "mean_difference": 0.127, "mean_absolute_difference_as_percent_of_the_mean_size": 3.4, "mean_absolute_difference_in_changes_between_members_as_percent_of_their_mean_size": 36.4}}}]}